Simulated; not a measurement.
{"formula": "SrLaNiRuO6", "space_group": "Pc", "property": "Bader charges", "method": {"name": "r²SCAN+U (U = 2.4 eV on Ni), with Bader's analysis of the density", "program": "our DFT code", "known_error": "In our tests on over 100 crystals, our DFT code's and VASP's mean charges of an element differed by 0.01 e in the median, and by about 0.3 e at most, in perchlorates, where our DFT code's match a calculation with all the electrons."}, "notes": ["A Bader charge is not an oxidation state: in a salt it's usually smaller, and in an alloy it also counts how the atoms share the space.", "Our own script averages the atoms' charges, and gives any maximum of the density on a bond between two like atoms of a non-metal or metalloid to those atoms.", "The remaining notes are on the crystal's structure and ground state.", "r²SCAN+U can choose the wrong magnetic order, or give one to a crystal that really has none."], "caution": "The crystal's structure or ground state is in some doubt; see the notes after the results.", "structure": {"cell": {"a": 5.558, "b": 5.57, "c": 9.639, "beta": 125.3}, "sites": [["Sr", "2a", 0, 0.2232, 0], ["La", "2a", 0.488, 0.2863, 0.4989], ["Ni", "2a", 0.2438, 0.2465, 0.7498], ["Ru", "2a", 0.7447, 0.2473, 0.2499], ["O", "2a", 0.0657, 0.044, 0.2889], ["O", "2a", 0.4433, 0.4654, 0.2195], ["O", "2a", 0.5051, 0.0336, 0.7123], ["O", "2a", 0.56, 0.2624, 0.0064], ["O", "2a", 0.9174, 0.2407, 0.494], ["O", "2a", 0.9932, 0.478, 0.7823]], "relaxed_in": "r²SCAN+U (U = 2.4 eV on Ni)", "starting_structure": "a calculated one from the Materials Project"}, "values": {"mean_charges_e": {"Sr": 1.63, "La": 2.17, "Ni": 1.37, "Ru": 2.07, "O": -1.21}, "mean_basin_volumes_Å3": {"Sr": 15.3, "La": 17.5, "Ni": 8.4, "Ru": 9.6, "O": 11.8}}, "ground_state": {"method": "r²SCAN+U", "program": "our DFT code", "energy_above_hull_meV_per_atom": 0, "magnetic_order": "antiferromagnetic"}, "notes_on_the_results": {"notes": ["The remaining notes are on the crystal's structure and ground state.", "The crystal has moments on Ru, which has no U, and in our tests on such compounds the gap in r²SCAN+U was typically a third of HSE06's.", "The ground state leaves out spin–orbit coupling, which is strong on Ru, and can change or remove the moments, and with them the order and any gap."]}, "run_times": {"this_property": ["Our DFT code, r²SCAN+U single point with Bader charges (40 atoms, 80 k-points, spin-polarised): 1.7 min on 16 vCPUs (AMD EPYC)."]}}